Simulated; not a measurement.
{"formula": "Ru2FeGa", "space_group": "Fm-3m", "property": "magnetocrystalline anisotropy and orbital moments", "method": {"name": "r²SCAN with spin–orbit coupling, in the projected form, by second variation, summed by tetrahedra", "program": "dft", "known_error": "On 20 ferromagnetic metals in our tests, given their measured structures and orders, it had the measured easy direction for 16 and the anisotropy constant within a factor of two for 10, but another order can reverse its sign. r²SCAN has no unique form for spins that can tilt. On 60 random magnets with small cells, in the DFT code but with smearing, older PAW data and coarser k-meshes, the spin–orbit part in its multicollinear form, which we trust less, differed from the projected form's by a median of 21%, and had the other sign for 6. In the projected form, second variation came within 10% of self-consistent runs for 56 of the 58 of those that had both."}, "notes": ["In the calculated order, spins are opposed in half of the Fe–Fe pairs at 4.21 Å and in all at 5.95 Å. The real crystal's pattern can be another.", "The anisotropy is for 0 K, and includes the dipolar energy. We haven't tested the orbital moments against measurements.", "The remaining notes are on the crystal's structure and ground state.", "r²SCAN can give a metal moments that are too large, or that the real one lacks, and can choose the wrong order."], "caution": "The crystal's structure or ground state is in some doubt; see the notes after the results.", "structure": {"cell": {"a": 5.952}, "sites": [["Ru", "8c", 0.25, 0.25, 0.25], ["Fe", "4a", 0, 0, 0], ["Ga", "4b", 0.5, 0.5, 0.5]], "relaxed_in": "r²SCAN", "starting_structure": "a calculated one from the Materials Project"}, "values": {"anisotropy_constant_MJ_per_m3": 4.15, "anisotropy_energy_meV_per_magnetic_atom": 1.4, "easy_axis": "[1 1 −1]", "direction_is_clear_of_the_k_point_error": true, "orbital_moments_μB": {"spins along [1 1 −1]": {"Ru": -0.011, "Fe": 0.061}, "spins along [1 −1 0]": {"Ru": 0.004, "Fe": 0.058}}}, "ground_state": {"method": "r²SCAN", "program": "dft", "energy_above_hull_meV_per_atom": 0, "magnetic_order": "antiferromagnetic"}, "notes_on_the_results": {"notes": ["Spin–orbit coupling is added to the collinear state by second variation. In r²SCAN the spin moments within atomic spheres are Ru ±0.26, Fe ±3.09 μB.", "The easy axis is [1 1 −1]. Spins at right angles to it, along [1 −1 0], cost 1.36 meV per magnetic atom more, so K = 4.15 MJ/m³, to within about 0.14 from the k-points and how they are summed. The order has less symmetry than the crystal, and this is for the domain whose spins are reversed by the shortest step along [110] and kept by that along [011].", "In meV per magnetic atom, the energy along [1 −1 0] less that along [1 1 −1] is made of +1.35 from spin–orbit coupling in second variation with smearing, +0.09 from removing the smearing and −0.08 from the dipolar fields between the atoms (without a sample's shape). Half the change in each element's spin–orbit energy is Ru +1.23, Fe +0.03, Ga +0.01. That splits what two elements cause together equally between them, and would add up to the first part if second order were exact.", "Orbital moments are means over a site's atoms, projected on orthogonalised (Löwdin) atomic orbitals, in second variation, and positive where parallel to the atom's spin.", "The dipolar part is summed over the spin density of the run without spin–orbit coupling. It leaves out each atom's field on itself, taking an atom to be all the points that lie nearest to it.", "In its projected form, r²SCAN sees the spin density only along the direction that is being tested, so a tilt of the spins away from that direction has no exchange field.", "The finest k-mesh has 3,136 points. The directions' energies are summed on it by tetrahedra, which have no smearing but converge more slowly with the k-mesh. The density, the spin and orbital moments and the elements' shares have a Gaussian smearing of 0.1 eV. The PAW data and the cutoff, of 561 eV, are the defaults of the DFT code.", "The remaining notes are on the crystal's structure and ground state.", "In its magnetic order, a distortion strains the crystal by up to 0.2%, which is averaged out in the structure that is given."]}, "run_times": {"this_property": ["r²SCAN single point (8 atoms, 392 k-points, spin-polarised): 12 s on 4 vCPUs (Intel Xeon).", "NumPy and SciPy, dipolar sum over the spin density: 3 s on 4 vCPUs (Intel Xeon).", "r²SCAN single point with force-theorem magnetic anisotropy, continued from the converged state, 2 runs (8 atoms, 392 k-points, spin-polarised): 34 s and 2.7 min (3,136-point k-mesh for the non-self-consistent bands) on 4 vCPUs (Intel Xeon).", "Together these used 14 vCPU-minutes."]}}